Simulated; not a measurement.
{"formula": "KSnAs", "space_group": "P6_3mc", "property": "Seebeck coefficient against doping and temperature", "of": {"carriers": "electrons"}, "method": {"name": "Boltzmann equation at a constant relaxation time, on HSE06's bands with spin–orbit coupling, as our own script fitted them to its levels and r²SCAN's", "program": "The DFT code and BoltzTraP2 26.3.1", "known_error": "In our tests on 16 doped crystals with gaps under 1 eV in r²SCAN, it missed 66 measured coefficients by 20 μV/K in the median, and nine in ten by under 70. Our checks add no k-points between the lines that a note describes, so a value can occasionally be off by several times what they show, above all where many bands cross near an edge, as in a supercell."}, "notes": ["Each mass is that of one parabolic band with as many electrons and the same conductivity or Seebeck coefficient. Those are of the electrons alone, and count the undoped crystal's own among them.", "The values without an axis are for grains of all orientations side by side.", "While one sign of carrier conducts, the coefficient depends on how the relaxation time changes with energy, and not on its length. The second set of values has scattering in proportion to the density of states, which in doped crystals missed measurements by more, nearly always falling short, and sometimes had the wrong sign.", "Doping only moves the Fermi level in the static crystal's bands, which is crude at 10²¹ per cm³. Phonon drag and polarons are left out, and whether the crystal can be so doped or so heated isn't calculated."], "caution": "Some of these results are doubtful; see the notes after them.", "values": {"net_doping_per_cm3": [1e+18, 1e+19, 1e+20, 1e+21], "seebeck_coefficient_microvolt_per_K": {"300 K": [-219, -89, -101, -39], "600 K": [-384, -235, -172, -74], "900 K": [-532, -364, -230, -105]}, "seebeck_coefficient_with_scattering_by_density_of_states_microvolt_per_K": {"300 K": [-171, -30, 54, -21], "600 K": [-265, -90, 34, -29], "900 K": [-355, -169, -18, -25]}, "seebeck_coefficient_by_axis_microvolt_per_K": {"a": {"300 K": [-222, -91, -102, -40], "600 K": [-388, -239, -174, -77], "900 K": [-546, -369, -234, -109]}, "c": {"300 K": [-212, -82, -96, -36], "600 K": [-367, -218, -162, -63], "900 K": [-478, -342, -215, -87]}}, "conductivity_over_relaxation_time_1e18_per_ohm_m_s": {"300 K": [0.24, 2.1, 12, 78], "600 K": [0.18, 1.6, 11, 76], "900 K": [0.13, 1.2, 9.8, 73]}, "conductivity_over_relaxation_time_by_axis_1e18_per_ohm_m_s": {"a": {"300 K": [0.27, 2.4, 14, 96], "600 K": [0.21, 1.9, 13, 94], "900 K": [0.15, 1.4, 12, 91]}, "c": {"300 K": [0.17, 1.4, 6.9, 42], "600 K": [0.12, 1.0, 6.3, 40], "900 K": [0.08, 0.71, 5.5, 36]}}, "undoped_seebeck_coefficient_microvolt_per_K": {"600 K": -373, "900 K": -244}, "undoped_seebeck_coefficient_with_scattering_by_density_of_states_microvolt_per_K": {"600 K": -710, "900 K": -458}, "undoped_seebeck_coefficient_by_axis_microvolt_per_K": {"a": {"600 K": -731, "900 K": -560}, "c": {"600 K": 211, "900 K": 244}}, "undoped_conductivity_over_relaxation_time_1e18_per_ohm_m_s": {"600 K": 0.00076, "900 K": 0.025}, "undoped_conductivity_over_relaxation_time_by_axis_1e18_per_ohm_m_s": {"a": {"600 K": 0.0007, "900 K": 0.022}, "c": {"600 K": 0.00086, "900 K": 0.029}}, "undoped_carriers_of_each_sign_per_cm3": {"600 K": 3000000000000000.0, "900 K": 1.3e+17}, "fermi_level_above_the_conduction_band_bottom_eV": {"300 K": [0.01, 0.13, 0.27, 0.48], "600 K": [-0.07, 0.07, 0.23, 0.47], "900 K": [-0.21, -0.03, 0.18, 0.46]}, "conductivity_mass_in_electron_masses": {"300 K": [0.12, 0.14, 0.24, 0.36], "600 K": [0.15, 0.18, 0.26, 0.37], "900 K": [0.22, 0.24, 0.29, 0.39]}, "seebeck_mass_in_electron_masses": {"300 K": [0.11, 0.15, 0.78, 1.3], "600 K": [0.21, 0.3, 0.8, 1.3], "900 K": [0.5, 0.56, 0.89, 1.3]}, "highest_power_factor_over_relaxation_time_1e10_W_per_m_K2_s": {"300 K": 14, "600 K": 46, "900 K": 83}, "doping_at_that_power_factor_per_cm3": {"300 K": 3e+20, "600 K": 5e+20, "900 K": 7e+20}, "seebeck_coefficient_at_that_power_factor_microvolt_per_K": {"300 K": -73, "600 K": -106, "900 K": -126}, "with_a_coefficient_of_at_least_100_microvolt_per_K": {"highest_power_factor_over_relaxation_time_1e10_W_per_m_K2_s": {"300 K": 12}, "doping_at_that_power_factor_per_cm3": {"300 K": 1e+20}, "seebeck_coefficient_at_that_power_factor_microvolt_per_K": {"300 K": -101}}, "gap_of_these_bands_eV": 0.87}, "structure": {"cell": {"a": 4.115, "c": 12.682}, "sites": [["K", "2b", "1/3", "2/3", 0], ["Sn", "2a", 0, 0, 0.2181], ["As", "2b", "1/3", "2/3", 0.3221]], "relaxed_in": "r²SCAN+rVV10", "starting_structure": "a measured one from the Crystallography Open Database"}, "ground_state": {"method": "r²SCAN+rVV10", "program": "dft", "energy_above_hull_meV_per_atom": 0, "magnetic_order": "none"}, "notes_on_the_results": {"notes": ["The bands are r²SCAN's, corrected by a fit to HSE06's own levels at 40 k-points. Near the edges the fit misses a point that is left out of it by about 2 meV, on average.", "The bands have a gap of 0.87 eV, against a gap of 0.71 eV in r²SCAN with spin–orbit coupling.", "The sums count the calculated bands' states within 1.2 eV of the band edges, with BoltzTraP2's limit on the Fermi function's argument (fd._FD_XMAX) set to 60. For the second set, our script finds the mean squared velocity at each energy in bins of 0.005 meV, on up to eight randomly shifted k-meshes.", "BoltzTraP2 interpolated the bands from 331 k-points that symmetry leaves distinct, and misses further points near the edges by about 1 meV. The crystal's lattice planes lie up to 12.7 Å apart, so each k-point near a band edge was put on a line of 12 across the zone, at right angles to those planes. As a check, the sums were repeated with lines of half as many, and with a Fourier series that is smoother from one line to the next, each time with other random shifts. That changes the given tables of Seebeck coefficients and conductivities by 3% or less, with a coefficient's size taken as at least 86 μV/K and at most 500.", "The undoped crystal's own electrons and holes change the coefficient by 10 μV/K or more up to 10¹⁸ per cm³ at 900 K, and the second set's often at heavier doping and lower temperature too. Those values hang on the gap, and on giving electrons and holes the same relaxation time.", "The undoped values hang on the gap, and the coefficient above all on the assumption that electrons and holes have the same relaxation time. At 600 K they hold only for a perfect crystal, since a real one's defects can outnumber so few carriers. At 300 K so few carriers cross the gap that they aren't given.", "The highest power factor is sought among the dopings of 10¹⁷ to 10²¹ per cm³ that give the coefficient the carriers' own sign, and leave the Fermi level within 0.5 eV of the gap. At 300 K its coefficient is under 100 μV/K in size, so the carriers' own conduction of heat would leave a poor thermoelectric.", "The remaining notes are on the crystal's structure and ground state.", "At its size, the gap in r²SCAN+rVV10 is typically 20 to 40% too narrow, by our tests, and can be under half the real one."]}, "run_times": {"this_property": ["r²SCAN single point, 2 runs (6 atoms): 7 s (72 k-points) and 8 s (243 k-points) on 4 vCPUs (AMD EPYC).", "r²SCAN single point with band energies, 2 runs (6 atoms, 192 k-points): 9 s (bands at 13 k-points) and 16 s (bands at 87 k-points) on 4 vCPUs (AMD EPYC).", "r²SCAN+SOC single point with band energies, 3 runs (6 atoms, 147 k-points): from 8 s (bands at 24 k-points) to 17 s (bands at 86 k-points) on 16 vCPUs (AMD EPYC), summing to 36 s.", "r²SCAN+SOC single point with band energies, 2 runs (6 atoms, 147 k-points): 15 s (bands at 13 k-points) and 16 s (bands at 10 k-points) on 4 vCPUs (AMD EPYC).", "Gaussian-process model of a hybrid's correction to the bands, 3 runs: 1 s each on 4 vCPUs (Intel Xeon), summing to 3 s.", "HSE06+SOC single point with band energies, 2 runs (6 atoms, 50 k-points, light settings): 2.4 min (bands at 12 k-points) and 2.4 min (bands at 18 k-points) on 16 vCPUs (AMD EPYC).", "r²SCAN+SOC single point with band energies, 2 runs (6 atoms, 147 k-points, bands at 103 k-points): 21 to 23 s each on 16 vCPUs (Intel Xeon).", "BoltzTraP2, band interpolation and Boltzmann transport, 3 runs (6 atoms, 14 bands): from 31 s to 44 s (both of those: 331 irreducible k-points) on 4 vCPUs (AMD EPYC), summing to 1.9 min.", "Together these used 1.8 vCPU-hours."]}}